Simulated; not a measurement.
{"formula": "Ag2AsPS4", "space_group": "P1", "property": "band gap under pressure", "method": {"name": "r²SCAN+rVV10, from cells of slightly less and more volume with the shape and atoms relaxed, at 0 K", "program": "dft", "known_error": "In our tests of r²SCAN on nine mostly stiff crystals without moments, the gap's dE/d ln V was on average 1.0 eV from the measured one and its dE/dP 7 meV per GPa, though a soft crystal's error per GPa can be many times that."}, "notes": ["The remaining notes are on the crystal's structure and ground state.", "r²SCAN+rVV10 puts Cu's and Ag's filled d levels too high, so such a compound's gap is typically 0.6 to 1.1 eV too narrow, and can close."], "caution": "The crystal's structure or ground state is in some doubt; see the notes after the results.", "structure": {"cell": {"a": 5.566, "b": 5.547, "c": 5.979, "alpha": 91.21, "beta": 91.52, "gamma": 98.86}, "sites": [["Ag", "1a", 0, 0, 0], ["Ag", "1a", -0.0193, 1.0063, 0.497], ["As", "1a", 0.3631, 0.6145, 0.8093], ["P", "1a", 0.5843, 0.3532, 0.311], ["S", "1a", 0.2529, 0.4004, 0.1273], ["S", "1a", 0.3931, 0.2526, 0.6141], ["S", "1a", 0.6231, 0.9923, 0.2357], ["S", "1a", 0.975, 0.6401, 0.7444]], "relaxed_in": "r²SCAN+rVV10", "starting_structure": "a calculated one from the Alexandria database"}, "values": {"gap_slope_with_pressure_meV_per_GPa": null, "gap_slope_with_log_volume_eV": null, "least_direct_gap_slope_with_log_volume_eV": 1.36, "hydrostatic_bulk_modulus_GPa": 20.6}, "ground_state": {"method": "r²SCAN+rVV10", "program": "dft", "energy_above_hull_meV_per_atom": 108, "band_gap_eV": 2.07, "magnetic_order": "none"}, "notes_on_the_results": {"notes": ["With 2% less and more volume (steps of 0.02 in ln V), and the shape and atoms relaxed, the pressure changes by +0.45 and −0.38 GPa, which is a bulk modulus of 20.6 GPa. Each 1% of volume changes a by 0.28%, b by 0.40% and c by 0.19%, and the angles too.", "The r²SCAN+rVV10 gap changes by +10 meV when squeezed and by −20 meV when stretched. Those make no single slope, as the top of the valence bands moves to another k-point when squeezed. The squeezed side alone gives a dE/d ln V of −0.51 eV and the stretched side −1.00, and neither counts as a result.", "The least direct gap changes by −26 meV when squeezed and by +28 meV when stretched, so its dE/d ln V is 1.36 eV and its dE/dP is −66.0 meV per GPa.", "The remaining notes are on the crystal's structure and ground state.", "The crystal's relaxation moved far from the starting structure."]}, "run_times": {"this_property": ["r²SCAN+rVV10 relaxation in a fixed cell, 11 runs (8 atoms, 200 k-points): from 22 s (3 steps) to 46 s (6 steps) on 16 vCPUs (AMD EPYC), summing to 6.0 min.", "r²SCAN+rVV10 single point with band energies, 3 runs (8 atoms, 48 k-points, bands at 82 k-points): 9 s each on 16 vCPUs (AMD EPYC), summing to 27 s.", "Together these used 1.7 vCPU-hours."]}}